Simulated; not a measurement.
{"formula": "WMo3Te6Se2", "space_group": "P3m1", "property": "effective masses", "method": {"name": "r²SCAN+rVV10 without spin–orbit coupling or phonons, as the bare bands' conductivity masses, averaged over each edge's carriers at 300 K", "program": "The DFT code and BoltzTraP2 26.3.1", "known_error": "In our tests on two lead chalcogenides, of whose gaps spin–orbit coupling takes much, masses without it were about four times the measured ones or more."}, "notes": ["A carrier's mass is the harmonic mean over directions.", "The distance to the next band is the least at one k-point, among the states within 0.1 eV of the edge.", "Values are capped at 50 mₑ. A heavier mass is only rough, and the interpolation's noise can make it far too light.", "The remaining notes are on the crystal's structure and ground state.", "With spin–orbit coupling a gap in r²SCAN+rVV10 is usually too narrow, so it needn't be nearer the real one than the gap without."], "caution": "Some of these results are doubtful; see the notes after them.", "values": {"electron_mass_mₑ": 0.68, "electron_masses_by_direction_mₑ": {"in the ab plane": 0.45, "along c": "over 50"}, "electron_density_of_states_mass_mₑ": 1.2, "effective_density_of_conduction_states_at_300_K_per_cm3": 3.3e+19, "conduction_bottom_at": "K", "distance_to_the_next_conduction_band_eV": 0.91, "hole_mass_mₑ": 0.82, "hole_masses_by_direction_mₑ": {"in the ab plane": 0.55, "along c": "over 50"}, "hole_density_of_states_mass_mₑ": 1.3, "effective_density_of_valence_states_at_300_K_per_cm3": 3.7e+19, "valence_top_at": "K", "distance_to_the_next_valence_band_eV": 0.1}, "structure": {"cell": {"a": 3.479, "c": 27.849}, "sites": [["W", "1a", 0, 0, 0], ["Mo", "1a", 0, 0, 0.4858], ["Mo", "1b", "1/3", "2/3", 0.2429], ["Mo", "1b", "1/3", "2/3", 0.7428], ["Te", "1a", 0, 0, 0.6775], ["Te", "1a", 0, 0, 0.8081], ["Te", "1b", "1/3", "2/3", 0.0655], ["Te", "1b", "1/3", "2/3", 0.4205], ["Te", "1b", "1/3", "2/3", 0.5511], ["Te", "1b", "1/3", "2/3", 0.9345], ["Se", "1a", 0, 0, 0.1853], ["Se", "1a", 0, 0, 0.3005]], "relaxed_in": "r²SCAN+rVV10", "starting_structure": "a calculated one from the Alexandria database"}, "ground_state": {"method": "r²SCAN+rVV10", "program": "dft", "energy_above_hull_meV_per_atom": 44, "magnetic_order": "none"}, "notes_on_the_results": {"notes": ["Spin–orbit coupling, which is left out, takes much of HSE06's gap, so the real masses may be far from these, and even several times lighter.", "Electrons, whose edge lies at K: 0.45 mₑ in the ab plane and over 100000 along c, with a harmonic mean of 0.68. Their density-of-states mass, with all bands and valleys, is 1.21 mₑ. At the edge's own wavevector, the next band lies 0.97 eV higher. Among the states within 0.1 eV of the edge, that vertical distance falls to about 0.91 eV.", "Holes, whose edge lies at K: 0.55 mₑ in the ab plane and 98 along c, with a harmonic mean of 0.82. Their density-of-states mass, with all bands and valleys, is 1.29 mₑ. At the edge's own wavevector, the next band lies 0.14 eV lower. Among the states within 0.1 eV of the edge, that vertical distance falls to about 0.10 eV.", "Spin–orbit coupling may invert these bands, which would make these masses false.", "The remaining notes are on the crystal's structure and ground state.", "In r²SCAN+rVV10, a gap as narrow as this crystal's is often half the real one, or less."]}, "run_times": {"this_property": ["r²SCAN+rVV10 single point with band energies, 5 runs (12 atoms, 144 k-points): from 12 s (bands at 27 k-points) to 52 s (bands at 320 k-points) on 16 vCPUs (AMD EPYC), summing to 2.4 min.", "r²SCAN+rVV10 single point with band energies (12 atoms, 144 k-points, bands at 1 k-point): 16 s on 4 vCPUs (AMD EPYC).", "BoltzTraP2, band interpolation and Boltzmann transport (12 atoms, 5 bands, 121 irreducible k-points): 3 s on 4 vCPUs (AMD EPYC).", "Together these used 39 vCPU-minutes."]}}